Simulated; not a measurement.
{"step": "Mo(CH3C(CH2)(CH3)N)((CH3)3CN)(N(CH3)2)2* → Mo((CH3)3CN)(N(CH3)2)2* + CH3C(CH2)(CH3)N*", "face": "tetragonal MoSi₂(110)", "about": "Part of a network of reactions for the thermal atomic layer deposition of MoSi2 on itself. The slab was cut from the crystal at rev-vdW-DF2's lattice (a = 3.215, c = 7.867 Å), and is 6.8 Å thick, with its lowest 50% of atoms held and Mo and Si outermost. In rev-vdW-DF2 its surface energy is 8% above that of the lowest face that was tried, (112), at chemical potentials midway between those of the film's equilibria with its two neighbouring solids. In rev-vdW-DF2's tests of this slab with Cl, CO and an adatom, a finer k-mesh than the energies' moved an energy of adsorption by up to 0.005 eV (0.2%), a wider cell (where the site was the same) by 0.007 eV (0.3%), and more held layers by 0.04 eV (2.1%), where the percentages are of those energies' mean size. The film is taken to be this form of the crystal, though it may grow in another, or be amorphous.", "method": "Plane-wave PAW DFT in our DFT code. rev-vdW-DF2 made the structures and vibrations, from starts that learned potentials proposed, and r²SCAN+rVV10, optB88-vdW and RPBE are single points on those structures. optB88-vdW is close kin to rev-vdW-DF2, so their agreement shows little, and RPBE has no dispersion, so it binds large fragments too weakly. A star marks what is adsorbed. Each fragment is alone in its cell on a clean face, where a film that grows is crowded and rough. Energies are electronic, with no zero-point energy unless they say so. The slab is Mo36Si72, with its lowest 54 atoms held, in a cell of 1.61 nm² by 25 Å, with a dipole correction. Its k-mesh is 2×2 shifted for structures and 3×3 shifted for energies, which are extrapolated from a Gaussian smearing of 0.2 eV. Each energy had a search for lower electronic states. rev-vdW-DF2's also tested for a magnet, and the other methods have spin only where it found one. Wavenumbers are with the slab held still, so by the reduced mass the stretch of a bond to one of its atoms is too low, by up to about half where that atom is much the lighter. Reactants and products are each at their lowest found, and apart, from runs that aren't among those timed here. Atoms count as bonded within 1.22 times the sum of their covalent radii plus 0.1 Å, and hollows of different stacking aren't told apart.", "search": "The learned potential PET-MAD began 18 scans and 40 guesses with the bonds half made, and refined the lowest, which it also tried at 24 other places. Another learned potential climbed from 32 copies of the lowest tops. DFT tried 3 of the lowest paths, and a lower one may exist. Moves between sites and conformers are taken to be faster than the step. One calculator jumped between all these structures, which is the likely cause of any warning on its trajectory's energy.", "known_errors": ["Against 15 barriers of small molecules on Ru, Rh, Ir and NiAl, derived from measurements (three are those of functionals that match molecular beams, one of them RPBE), the mean absolute error was 0.41 eV (46% of the mean size) in rev-vdW-DF2, 0.50 (55%) in r²SCAN+rVV10, 0.35 (39%) in optB88-vdW and 0.16 (18%) in RPBE. On average rev-vdW-DF2 put the 7 from the gas 0.56 eV (77%) too low, the 5 splittings on the surface 0.29 eV (31%) too low and the 3 recombinations 0.28 eV (22%) too high. In rev-vdW-DF2, 29 differences between them of over 0.2 eV (0.87 on average) were 58% off, and 86% had the right sign. So rev-vdW-DF2 missed our pass mark (0.2 eV and 25%, with differences under 50% off and 85% right in sign). RPBE met it. Trends between faces are barely tested. No measured case had a halogen, a precursor or a large ligand, or was on Mo or a silicide.", "In all 26 whole reactions that were checked against tabulated enthalpies (of metal halides, carbonyls and RuO₄), all four methods put the way from the gaseous precursor to the film too far uphill, by a mean 1.6 to 1.9 eV a molecule (47% to 57% of the mean size). Their spread doesn't show this error, and how it's shared among the steps is unknown.", "A random 162 steps were searched again on PET-MAD alone, about three times as hard and from another seed. In rev-vdW-DF2 its top was over 0.1 eV lower (about 14% of a typical barrier) in 24, and that much higher in 11. Only 10 of the lower ones were converged saddles that lead to the products, and those were at most 0.5 eV lower.", "As a test of the program alone, VASP made r²SCAN+rVV10 single points on the same structures for 1099 steps of smaller fragments without spin. Its barriers differed from our DFT code's by a mean 0.004 eV (0.6% of their mean size), and by at most 0.03."], "outcome": "The top is a saddle that was converged on DFT's forces, with a negative curvature along its mode. DFT relaxations from its two sides gave the structures before and after it. Those could stop at 0.05 eV/Å, so either may be a shelf and no true minimum.", "top_above_the_reactants_eV": {"rev-vdW-DF2": 0.52, "r²SCAN+rVV10": 0.59, "optB88-vdW": 0.45, "RPBE": 0.13, "range": "0.46 eV, 109% of their mean size (0.14 eV without RPBE)"}, "reaction_energy_eV": {"rev-vdW-DF2": -1.33, "r²SCAN+rVV10": -1.42, "optB88-vdW": -1.32, "RPBE": -1.69, "range": "0.37 eV, 26% of their mean size (0.10 eV without RPBE)", "signs": "agree"}, "rates": {"about": "By transition-state theory, at kT/h over the highest in free energy of the top and the two sides, with no tunnelling, diffusion or count of equivalent paths. Where two fragments meet, a constant is per site, and is to be multiplied by both coverages. The adsorbate's atoms vibrate harmonically on a rigid slab, with imaginary modes and those under 50 cm⁻¹ raised to that, which understates the entropy of what is loosely bound.", "°C": [200, 300, 400], "forward": {"rev-vdW-DF2_zero_point_change_to_the_top_eV": -0.03, "rev-vdW-DF2_prefactor_over_the_top_at_300_°C_per_s": "2.0e+13", "log10_rate_constant_per_s": {"rev-vdW-DF2": [8.0, 9.0, 9.7], "r²SCAN+rVV10": [7.3, 8.4, 9.1], "optB88-vdW": [8.7, 9.6, 10.2], "RPBE": [12.1, 12.4, 12.5], "range": [4.8, 4.0, 3.4], "range_without_RPBE": [1.4, 1.2, 1.1]}}, "backward": {"rev-vdW-DF2_zero_point_change_to_the_top_eV": -0.05, "rev-vdW-DF2_prefactor_over_the_top_at_300_°C_per_s": "2.6e+12", "log10_rate_constant_per_s": {"rev-vdW-DF2": [-6.8, -3.4, -1.0], "r²SCAN+rVV10": [-8.5, -4.8, -2.3], "optB88-vdW": [-5.9, -2.7, -0.5], "RPBE": [-6.5, -3.2, -0.9], "range": [2.6, 2.1, 1.8], "range_without_RPBE": [2.6, 2.1, 1.8]}}}, "in_rev-vdW-DF2": {"apart": {"Mo(CH3C(CH2)(CH3)N)((CH3)3CN)(N(CH3)2)2*": "Mo to 2 Mo and 2 Si; C to 1 Mo and 1 Si; H to 1 Mo (×2); N to 1 Mo and 1 Si; N to 1 Mo", "Mo((CH3)3CN)(N(CH3)2)2*": "Mo to 2 Mo and 2 Si; H to 1 Mo; N to 1 Mo (×2)", "CH3C(CH2)(CH3)N*": "C to 1 Mo; N to 1 Mo and 2 Si"}, "along_the_path": {"before": {"eV_against_the_top_on_the_structures_mesh": -0.24, "parting_Mo1–N14_Å": 2.13, "bonded": "Mo to 2 Mo and 2 Si; C to 1 Si; N to 1 Mo (×2); H to 1 Mo"}, "top": {"eV_against_the_top_on_the_structures_mesh": 0.0, "parting_Mo1–N14_Å": 2.78, "bonded": "Mo to 2 Mo and 2 Si; C to 1 Si; N to 1 Mo (×2); H to 1 Mo"}, "after": {"eV_against_the_top_on_the_structures_mesh": -0.1, "parting_Mo1–N14_Å": 3.48, "bonded": "Mo to 1 Mo and 2 Si; C to 1 Mo and 1 Si; H to 1 Mo (×2); N to 1 Mo (×2)"}}, "at_the_top": {"bonds_to_the_slab_Å": {"Mo1–Si(s)": [2.52, 2.65], "Mo1–Mo(s)": [3.1, 3.17], "C2–Si(s)": [1.94], "N14–Mo(s)": [1.85], "H21–Mo(s)": [2.09], "N42–Mo(s)": [2.24]}, "own_bonds_Å": {"C2–C5": 1.57, "C5–C6": 1.53, "C5–C10": 1.54, "C5–N14": 1.46, "C15–C19": 1.54, "C19–C20": 1.54, "C19–C24": 1.54, "Mo1–N28": 1.78, "C19–N28": 1.44, "Mo1–N33": 2.04, "C29–N33": 1.45, "N33–C34": 1.46, "Mo1–N42": 2.18, "C38–N42": 1.48, "N42–C43": 1.48}, "bader_charge_e": -1.28, "bader_charges_e": {"Mo1": 1.54, "C2": -0.64, "C5": 0.37, "C6": 0.03, "C10": 0.02, "N14": -1.01, "C15": 0.03, "C19": 0.39, "C20": -0.01, "C24": 0.03, "N28": -1.02, "C29": 0.34, "N33": -1.04, "C34": 0.32, "C38": 0.31, "N42": -1.07, "C43": 0.32}, "work_function_eV": {"clean": 4.45, "with_it": 3.59}, "d_band_centre_of_the_bonded_atoms_when_clean_eV": -0.11, "largest_move_of_a_slab_atom_Å": 0.26, "wavenumbers_cm-1": "47i 52 63 74 81 93 98 113 123 139 150 163 169 179 186 203 206 216 230 235 246 254 260 262 265 274 280 300 311 322 332 334 350 355 364 384 389 402 449 471 492 500 502 517 525 558 558 595 660 769 790 872 888 906 909 913 925 953 961 979 985 994 1010 1016 1030 1046 1068 1084 1091 1093 1100 1114 1119 1141 1161 1164 1180 1182 1195 1198 1200 1262 1321 1330 1336 1337 1351 1361 1370 1371 1391 1395 1403 1406 1414 1417 1418 1420 1424 1427 1431 1432 1436 1439 1441 1446 1452 1455 1464 2547 2642 2765 2852 2862 2871 2879 2881 2887 2927 2931 2933 2936 2937 2943 2959 2969 2994 3001 3006 3012 3014 3017 3020 3022 3030 3041 3049 3056", "structure_Å": "Mo1 0.00 0.00 2.24; C2 -3.41 -3.97 1.96; H3 -2.99 -5.03 1.99; H4 -4.41 -4.04 2.42; C5 -2.48 -3.04 2.81; C6 -1.68 -3.86 3.82; H7 -1.12 -3.20 4.50; H8 -0.96 -4.51 3.30; H9 -2.35 -4.49 4.42; C10 -3.40 -2.06 3.57; H11 -4.07 -2.62 4.25; H12 -4.03 -1.49 2.86; H13 -2.80 -1.36 4.15; N14 -1.58 -2.27 1.95; C15 2.71 -1.11 5.04; H16 3.19 -0.14 4.87; H17 1.85 -0.97 5.70; H18 3.44 -1.77 5.54; C19 2.26 -1.75 3.71; C20 3.48 -1.86 2.77; H21 3.15 -2.50 1.90; H22 3.85 -0.87 2.47; H23 4.29 -2.42 3.24; C24 1.72 -3.16 3.98; H25 1.29 -3.60 3.06; H26 2.53 -3.81 4.33; H27 0.94 -3.14 4.75; N28 1.22 -0.93 3.13; C29 -2.85 1.33 3.04; H30 -3.15 1.13 1.99; H31 -2.86 2.42 3.23; H32 -3.66 0.88 3.67; N33 -1.56 0.74 3.32; C34 -1.32 0.81 4.76; H35 -2.07 0.20 5.32; H36 -0.32 0.43 5.02; H37 -1.42 1.85 5.14; C38 0.27 3.03 2.94; H39 0.22 2.87 4.03; H40 -0.75 3.11 2.54; H41 0.79 3.99 2.76; N42 1.02 1.93 2.30; C43 2.33 1.90 2.96; H44 2.96 1.11 2.56; H45 2.85 2.87 2.81; H46 2.20 1.74 4.05; Si(s) 1.06 -0.73 0.06; Si(s) -1.27 0.66 0.01; Mo(s) 1.04 1.94 0.06; Mo(s) -1.26 -2.02 0.15; Si(s) -3.59 -3.29 0.15; Mo(s) 3.32 -2.00 -0.12"}}, "notes": ["Whatever has over nine atoms other than H is in a wider cell than the rest. Each energy is taken against its own cell's clean slab."], "run_times": ["a search for a fragment's poses with the learned potential PET-MAD (154 atoms): 1,627 s on 16 vCPUs (AMD EPYC).", "a search for a step's saddles with the learned potential PET-MAD (154 atoms): 2,821 s on 16 vCPUs (AMD EPYC).", "rev-vdW-DF2 search for a saddle and its ends in our DFT code, with the learned potential PET-MAD choosing the steps, 2 runs (154 atoms): 746 to 1,192 s each on 16 vCPUs (AMD EPYC).", "rev-vdW-DF2 relaxation of a slab in our DFT code (108 atoms): 53 s on 16 vCPUs (Intel Xeon).", "rev-vdW-DF2 single point on a slab in our DFT code, with a search for lower electronic states, 3 runs (108 to 154 atoms): 39 to 999 s each on 16 vCPUs (AMD EPYC, Intel Xeon).", "r²SCAN+rVV10 single point on a slab in our DFT code, with a search for lower electronic states, 2 runs (108 to 154 atoms): 262 to 594 s each on 16 vCPUs (AMD EPYC, Intel Xeon).", "optB88-vdW single point on a slab in our DFT code, with a search for lower electronic states, 2 runs (108 to 154 atoms): 76 to 212 s each on 16 vCPUs (AMD EPYC).", "RPBE single point on a slab in our DFT code, with a search for lower electronic states, 2 runs (108 to 154 atoms): 86 to 95 s each on 16 vCPUs (AMD EPYC, Intel Xeon).", "searches for saddles and their ends with a learned potential, and not DFT (154 atoms): 34 s on one shared H100.", "rev-vdW-DF2 force constants of an adsorbate by finite differences in our DFT code, 8 runs (154 atoms): 802 to 2,435 s each on 16 vCPUs (AMD EPYC, Intel Xeon)."]}